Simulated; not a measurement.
{"formula": "GeSe", "space_group": "Fm-3m", "property": "Seebeck coefficient against doping and temperature", "of": {"carriers": "electrons"}, "method": {"name": "Boltzmann equation at a constant relaxation time, on HSE06's bands with spin–orbit coupling, as our own script fitted them to its levels and r²SCAN's", "program": "The DFT code and BoltzTraP2 26.3.1", "known_error": "In our tests on five undoped semimetals at 300 K, it had the wrong sign in two, and missed the measured coefficients by 8 to 79 μV/K, while it gave another, Fe₂VAl, a false gap of about 1 eV. In later tests with the DFT code on ScAs and WSi₂, whose bands overlap by over 1 eV, it had the right signs, and missed their small coefficients by up to 7 μV/K. In our tests on 16 doped crystals with gaps under 1 eV in r²SCAN, it missed 66 measured coefficients by 20 μV/K in the median, and nine in ten by under 70."}, "notes": ["BoltzTraP2 interpolated the bands from 298 k-points that symmetry leaves distinct, and misses further points near the edges by about 3 meV.", "The undoped values hang on the gap, and the coefficient above all on the assumption that electrons and holes have the same relaxation time.", "Each mass is that of one parabolic band with as many electrons and the same conductivity or Seebeck coefficient. Those are of the electrons alone, and count the undoped crystal's own among them.", "While one sign of carrier conducts, the coefficient depends on how the relaxation time changes with energy, and not on its length. The second set of values has scattering in proportion to the density of states, which in doped crystals missed measurements by more, nearly always falling short, and sometimes had the wrong sign.", "Doping only moves the Fermi level in the static crystal's bands, which is crude at 10²¹ per cm³. Phonon drag and polarons are left out, and whether the crystal can be so doped or so heated isn't calculated.", "The remaining notes are on the crystal's structure and ground state.", "A real form can lie above another if it is made at high pressure or temperature. DFT can also misrank two forms, as r²SCAN puts rutile above anatase, and hcp Co above bcc."], "caution": "Some of these results are doubtful; see the notes after them.", "structure": {"cell": {"a": 5.619}, "sites": [["Ge", "4a", 0, 0, 0], ["Se", "4b", 0.5, 0.5, 0.5]], "relaxed_in": "r²SCAN", "starting_structure": "a calculated one from the Materials Project"}, "values": {"net_doping_per_cm3": [1e+18, 1e+19, 1e+20, 1e+21], "seebeck_coefficient_microvolt_per_K": {"300 K": [-303, -181, -86, -45], "600 K": [28, -242, -165, -91], "900 K": [45, -94, -230, -137]}, "seebeck_coefficient_with_scattering_by_density_of_states_microvolt_per_K": {"300 K": [-112, -88, -25, -12], "600 K": [155, 13, -59, -23], "900 K": [119, 115, -50, -36]}, "conductivity_over_relaxation_time_1e18_per_ohm_m_s": {"300 K": [0.22, 1.9, 14, 120], "600 K": [1.1, 1.8, 14, 120], "900 K": [3.5, 3.4, 14, 120]}, "undoped_seebeck_coefficient_microvolt_per_K": {"300 K": 146, "600 K": 87, "900 K": 59}, "undoped_seebeck_coefficient_with_scattering_by_density_of_states_microvolt_per_K": {"300 K": 248, "600 K": 154, "900 K": 118}, "undoped_conductivity_over_relaxation_time_1e18_per_ohm_m_s": {"300 K": 0.11, "600 K": 1.2, "900 K": 3.5}, "undoped_carriers_of_each_sign_per_cm3": {"300 K": 1.3e+17, "600 K": 1.9e+18, "900 K": 7.3e+18}, "fermi_level_above_the_conduction_band_bottom_eV": {"300 K": [-0.03, 0.04, 0.17, 0.43], "600 K": [-0.1, -0.02, 0.14, 0.42], "900 K": [-0.13, -0.09, 0.09, 0.39]}, "conductivity_mass_in_electron_masses": {"300 K": [0.13, 0.15, 0.19, 0.23], "600 K": [0.17, 0.18, 0.2, 0.23], "900 K": [0.2, 0.2, 0.21, 0.23]}, "seebeck_mass_in_electron_masses": {"300 K": [0.32, 0.38, 0.65, 1.5], "600 K": [0.53, 0.56, 0.76, 1.6], "900 K": [0.8, 0.81, 0.96, 1.8]}, "highest_power_factor_over_relaxation_time_1e10_W_per_m_K2_s": {"300 K": 24, "600 K": 100, "900 K": 230}, "doping_at_that_power_factor_per_cm3": {"300 K": 1e+21, "600 K": 1e+21, "900 K": 1e+21}, "seebeck_coefficient_at_that_power_factor_microvolt_per_K": {"300 K": -45, "600 K": -91, "900 K": -137}, "with_a_coefficient_of_at_least_100_microvolt_per_K": {"highest_power_factor_over_relaxation_time_1e10_W_per_m_K2_s": {"300 K": 9.4, "600 K": 73}, "doping_at_that_power_factor_per_cm3": {"300 K": 6e+19, "600 K": 6e+20}, "seebeck_coefficient_at_that_power_factor_microvolt_per_K": {"300 K": -100, "600 K": -101}}, "gap_of_these_bands_eV": 0.14}, "ground_state": {"method": "r²SCAN", "program": "dft", "energy_above_hull_meV_per_atom": 100, "magnetic_order": "none"}, "notes_on_the_results": {"notes": ["The bands are r²SCAN's, corrected by a fit to HSE06's own levels at 84 k-points. Near the edges the fit misses a point that is left out of it by about 12 meV, on average.", "The bands have a gap of 0.14 eV, against a gap of 0.04 eV in r²SCAN with spin–orbit coupling. A narrow gap or an overlap can change much with the method, and these results with it.", "Within 0.3 eV of their bottom, the conduction bands have minima at L (4 valleys). Valleys with a barrier of under 15 meV between them count as one.", "If the real crystal has a gap, even HSE06 may leave it too narrow or closed, since the structure was relaxed without one, which can move the bonds that set it.", "The undoped crystal's own electrons and holes change the coefficient by 10 μV/K or more up to 10¹⁸ per cm³ at 300 K, up to 10¹⁹ at 600 K and up to 10¹⁹ at 900 K, and the second set's often at heavier doping and lower temperature too. Those values, of which some even have their sign reversed, hang on the gap, and on giving electrons and holes the same relaxation time.", "The highest power factor is sought among the dopings of 10¹⁷ to 10²¹ per cm³ that give the coefficient the carriers' own sign, and leave the Fermi level within 0.5 eV of the gap. At 300, 600 and 900 K it is still rising at one of those limits. At 300 and 600 K its coefficient is under 100 μV/K in size, so the carriers' own conduction of heat would leave a poor thermoelectric.", "The remaining notes are on the crystal's structure and ground state.", "Another structure of this formula, one from Alexandria in space group R-3m, whose strongest bonds, judged by their lengths, form layers, lies 97 meV per atom below the crystal.", "The ground state's bands, in r²SCAN, touch or overlap only slightly, and that functional can close a real gap."]}, "run_times": {"this_property": ["r²SCAN+SOC single point with band energies, 5 runs (2 atoms, 432 k-points): from 7 s (bands at 16 k-points) to 13 s (bands at 187 k-points) on 4 vCPUs (AMD EPYC), summing to 44 s.", "Gaussian-process model of a hybrid's correction to the bands, 4 runs: 1 to 2 s each on 4 vCPUs (Intel Xeon), summing to 7 s.", "HSE06+SOC single point with band energies, 3 runs (2 atoms, 6×6×6 k-mesh, light settings): from 22 s to 25 s (both of those: bands at 20 k-points) on 16 vCPUs (AMD EPYC), summing to 72 s.", "BoltzTraP2, band interpolation and Boltzmann transport (2 atoms, 4 bands, 298 irreducible k-points): 25 s on 4 vCPUs (Intel Xeon).", "BoltzTraP2, band interpolation and search for valleys (2 atoms, 4 bands, 298 irreducible k-points): 26 s on 4 vCPUs (Intel Xeon).", "Together these used 26 vCPU-minutes."]}}